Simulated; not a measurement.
{"formula": "C14H16N14Zn", "space_group": "C2/m", "property": "lattice thermal conductivity", "of": {"temperature_K": 600}, "method": {"name": "the phonons' Boltzmann equation with three-phonon, four-phonon and isotope scattering, and wave-like tunnelling between branches, on forces from r²SCAN+rVV10", "program": "The DFT code, phono3py 4.13 and FourPhonon 1.3, with our own scripts for the force constants", "known_error": "In our tests near 300 K, some in PBEsol, crystals that were too anharmonic for this method or had imaginary modes came out at 0.3 to 4 times the measured value."}, "notes": ["An element's sites are numbered in the order in which the structure lists them.", "Wavevectors q are in the reciprocal axes of the conventional cell.", "The remaining notes are on the crystal's structure and ground state.", "r²SCAN makes azides too stable beside N₂. So an azide can seem stable though the real one would release energy by giving off N₂.", "The gap in r²SCAN+rVV10 is typically 20 to 30% too narrow, by our tests."], "caution": "Some of these results are doubtful; see the notes after them.", "values": {"conductivity_W_per_m_K": null}, "structure": {"cell": {"a": 16.014, "b": 9.037, "c": 6.915, "beta": 109.72}, "sites": [["Zn", "2a", 0, 0, 0], ["C", "4i", 0.2841, 0, 0.9599], ["C", "8j", 0.0943, 0.192, 0.7516], ["C", "8j", 0.1243, 0.2786, 0.0586], ["C", "8j", 0.1466, 0.3131, 0.7639], ["N", "4i", 0.0783, 0, 0.3205], ["N", "4i", 0.1566, 0, 0.3883], ["N", "4i", 0.234, 0, 0.4602], ["N", "8j", 0.0812, 0.171, 0.9364], ["N", "8j", 0.1651, 0.3674, 0.9599], ["H", "4i", 0.2252, 0, 1.005], ["H", "4i", 0.265, 0, 0.7928], ["H", "8j", 0.0658, 0.1196, 0.6225], ["H", "8j", 0.1286, 0.2956, 0.2162], ["H", "8j", 0.174, 0.3641, 0.6572]], "relaxed_in": "r²SCAN+rVV10", "starting_structure": "a measured one from the Crystallography Open Database"}, "ground_state": {"method": "r²SCAN+rVV10", "program": "dft", "energy_above_hull_meV_per_atom": 251, "magnetic_order": "none"}, "notes_on_the_results": {"notes": ["The conductivity isn't settled, since the calculation gives its phonons a mean width of 40.1% of their frequencies, counting none as over 100%, which is too wide for the method, whose limit is 8%. That width may be the method's error, since the crystal has stiff bonds, with phonons up to 3269 cm⁻¹, and where such bonds swing, as in a molecular ion, this method can overstate four-phonon scattering. Without four-phonon scattering, whose calculated rates are unsure once they are so high, the mean width would be 4.2%. The fitted force constants give no imaginary phonon.", "The mesh of phonons is too coarse for it. Much of the heat would pass by tunnelling between modes, which this method overestimates in a crystal of weakly bound layers, chains or molecules. The solution itself came to 2.39 W/(m K), as a mean over directions. That and the figures below may be far off, and count as no values. In our tests, crystals that were too anharmonic mostly came out at 0.4 to 0.9 times their measured conductivities, but CuI at 4 times. The force constants were fitted to the forces in 70 randomly displaced supercells, with Born charges found by perturbation theory with r²SCAN.", "By direction, the solution came to 2.31 W/(m K) along a, 1.55 along b and 3.48 along c, and its principal values are 1.55, 2.14 and 3.48. The lowest lies along b. The lowest isn't settled, since much of it is tunnelling between modes, which this method overestimates across weakly bound layers or chains. The middle principal value, 2.14, may be too high, since 98% of it is tunnelling between modes, which this method overestimates across weakly bound chains or molecules.", "The heat capacity is 2.49 MJ/(m³ K). In displacements as large as classical thermal motion's, the cubic forces are 17% of the harmonic ones. The strongest bonds set that figure, which says little of a loosely held atom. Over all the modes, most of which carry little heat, the phonons' widths are on average 40.1% of their frequencies, and would be 4.2% without four-phonon scattering. Four-phonon collisions make 58% of the scattering of those that carry the heat.", "Half of the heat is carried by phonons below 32 cm⁻¹, and nine tenths below 312, in a spectrum that reaches 3269 and whose widest gap runs from 2155 to 3052. Half is carried by free paths of over 1.2 nm, in modes that hold 0.37% of the heat capacity. Half is carried by phonons that are faster than 1.8 km/s, and half by those that live longer than 0.61 ps. These medians follow whichever modes still carry the heat, so more scattering can raise them.", "By frequency, in steps of 100 cm⁻¹ from zero, the shares of the heat are 72, 9, 7, 6, 0, 0, 1 and 1%, with 5% above 800. By branch, counted from the lowest at each wavevector, the first 6 carry 26, 24, 19, 1, 1 and 0%, and the other 129 together 29%.", "These are the 8 modes with the largest shares of the heat on this mesh of 90 wavevectors, each with its number of equivalent wavevectors, its frequency, speed and lifetime, and their joint share: branch 2 at q = (1/3, 0, −1/5), ×2, 23 cm⁻¹, 2.2 km/s, 4.4 ps, 10.8%; branch 3 at q = (1/3, 0, 0), ×2, 27 cm⁻¹, 3.3 km/s, 1.7 ps, 6.2%; branch 1 at q = (1/3, 0, −1/5), ×2, 19 cm⁻¹, 2.1 km/s, 2.1 ps, 4.6%; branch 3 at q = (0, 0, 1/5), ×2, 43 cm⁻¹, 3.8 km/s, 0.61 ps, 4.5%; branch 1 at q = (0, 0, 1/5), ×2, 15 cm⁻¹, 1.3 km/s, 5.1 ps, 4.3%; branch 2 at q = (0, 0, 1/5), ×2, 19 cm⁻¹, 1.6 km/s, 2.9 ps, 3.6%; branch 1 at q = (2/3, 0, −1/5), ×2, 30 cm⁻¹, 2.1 km/s, 1.9 ps, 3.3%; branch 1 at q = (0, 1/3, 0), ×2, 21 cm⁻¹, 2.4 km/s, 0.80 ps, 3.2%. The modes nearest Γ also stand for the longer waves that the mesh misses, so their shares, and those of the lowest frequencies, depend on the mesh. The four-phonon rates are sampled at random, so the lifetime and share of a mode that is scattered mostly that way can be far off.", "It would be 11% higher without four-phonon scattering, the same with one isotope of each element, and the same by relaxation times. Tunnelling between modes gives 97% of it, or 2.3 W/(m K), which is left out of the shares of the heat above. In grains of 100 nm, whose walls scatter every phonon, it is 2.39 W/(m K), or 100% as much. That includes 2.3 W/(m K) of tunnelling, which was calculated again with the walls' scattering added to the modes' widths. Of the heat in those grains, tunnelling aside, half is carried below 34 cm⁻¹ and nine tenths below 312, and the lowest three branches carry 67%. Tunnelling isn't calculated again for the mean values without four-phonon scattering and with one isotope of each element, but is held at 2.3 W/(m K).", "By the fitted force constants, the lowest optical mode at Γ is 55 cm⁻¹, with 55% of its kinetic energy on C (31% on C2 and 20% on C4) and 36% on N (12% on N4); and the lowest mode of the waves that double the cell, at q = (0, 0, 1/2), is 27 cm⁻¹, moving the atoms mostly along b, with 42% of its kinetic energy on N (13% on N4 and 13% on N5), 40% on C (12% on C2 and 12% on C4) and 15% on Zn. Under 40 cm⁻¹ the fit can be off by tens of cm⁻¹, and can hide a weak instability. A mode can be low because its atoms are heavy, so these shares needn't show which atom is held most loosely.", "At 600 K its phonons are strongly damped. Heat then also shifts their frequencies, which is left out, and can change the value by a third or more. The widths and the four-phonon share may be too high, and the conductivity too low, since the crystal has stiff bonds, with phonons up to 3269 cm⁻¹, and where such bonds swing, as in a molecular ion, this method can overstate four-phonon scattering. Hydrogen's zero-point motion is large, and its effect on the force constants is left out. In our test, r²SCAN gave LiH 1.5 times its measured conductivity, and NaH 3 times a pressed pellet's.", "In its harmonic spectrum, by frozen waves, a mode at Γ or on the zone's boundary is too soft, beside the calculation's noise, to be sure of its frequency or that it's real."]}, "run_times": {"this_property": ["Drawing of randomly displaced supercells: 9 s on 4 vCPUs (AMD EPYC).", "r²SCAN+rVV10 single point, 74 runs: from 8 s (135 atoms, 4 k-points) to 24 s (225 atoms, 4 k-points) on 16 vCPUs, summing to 19 min.", "r²SCAN DFPT permittivity and Born charges with their ground state (45 atoms, 24 k-points, further k-points of its own for the field's response): 22 s on 16 vCPUs (AMD EPYC).", "phono3py and FourPhonon, phonon Boltzmann transport with three-phonon scattering and randomly sampled four-phonon processes, after a fit of force constants to given forces (45 atoms, 90 three-phonon q-points): 26 min on 16 vCPUs (AMD EPYC).", "Together these used 12 vCPU-hours."]}}